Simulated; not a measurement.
{"material": "amorphous SiO₂/largely crystalline HfO₂ with an oxide layer of 75% Ta and 25% Zr", "family": "dipole layers between amorphous silica and largely crystalline hafnia", "design": {"dopant": "Zr", "codopant": "Ta", "share": 75}, "added_cations_1e14_per_cm2": {"Ta": 5.44, "Zr": 1.81}, "method": "Learned potentials made this structure. NEP89 quenched the two films, and PET-MAD relaxed them, and then, with every mass set to 25 u, melted the middle of the stack at 5000 K, held it at 3200 K for 4.5 ps, cooled it to 1400 K in 9 ps and then to 100 K, and relaxed it. r²SCAN at 500 eV (PAW, Γ point, dipole correction) then relaxed it for up to 12 steps, towards 0.12 eV/Å. Atoms tagged 0 stayed where the potentials put them, and those tagged 2 moved as one body. The undoped stacks' and crystalline oxides' values were calculated beforehand in the DFT code, with the same PAW files. A threshold shift is the vacuum step of a blank, which is the same stack with a layer of HfO₂, less this stack's.", "check_against_measurements": "This method missed its check: for six elements, differences between mean shifts were 0.32 V off, where 0.25 was allowed and predicting no change gives 0.44. That supports a large change's direction, and not its size. The other quantities are unchecked. No measured shift was compared for Zr.", "limits": "There is no silicon channel, gate metal or fixed charge, and the layer was put at the interface by hand. The potentials have no explicit long-range electrostatics. PET-MAD's energies favour large dipoles more than r²SCAN's do, so it probably exaggerates differences between layers. The slab's free faces can set its gap. The melt's height is fixed by an assumed volume for each oxide, which the added thickness mostly repeats.", "note": "This is one small glass. Its step scatters from glass to glass by 0.6 to 1.2 V, depending on the layer, so only the mean of many is a prediction. A state's shares are as the DFT code divides it among the atoms, and another division would give other shares.", "zero_of_the_shifts": "The blank only adds HfO₂ to HfO₂, which should shift nothing, yet its vacuum step lies 0.26 ± 0.05 V from that of the stack with no layer, for an unknown cause. So the zero of these shifts is unsure by about that much, and those from the blank were mostly more negative than the measured ones. This layer's mean shift is negative from the blank and positive from the stack with no layer, so the calculation doesn't show which way it moves a threshold.", "threshold_shift_of_all_cells_V": {"mean": -0.092, "standard_error": 0.071, "cells": 126, "mean_from_the_stack_with_no_layer": 0.18}, "r2SCAN": {"vacuum_step_hafnia_less_silica_eV": -1.242, "slab_gap_eV": 3.461, "highest_filled_state_shares": {"Si": 0.0, "O": 0.94, "Hf": 0.06, "Ta": 0.0, "Zr": 0.0}, "lowest_empty_state_shares": {"Si": 0.01, "O": 0.37, "Hf": 0.08, "Ta": 0.45, "Zr": 0.1}, "threshold_shift_V": 0.28, "largest_force_left_eV_per_angstrom": 0.12, "dopants": {"Ta": {"effective_coordination_number": 5.2, "oxygen_bond_angstrom": 1.952, "share_of_its_oxygens_on_Si": 0.31, "share_of_its_oxygens_on_Hf": 0.66}, "Zr": {"effective_coordination_number": 4.68, "oxygen_bond_angstrom": 2.05, "share_of_its_oxygens_on_Si": 0.5, "share_of_its_oxygens_on_Hf": 0.3}}, "Si_O_Si_bridges": 42, "oxygens_on_one_Si": 13, "O_O_bonds": 0}, "structure_from_the_learned_potentials": {"cell_angstrom": [10.5, 10.5, 29.0], "elements": "Si O Si O O Si Si O Si O O O O Si O Si O O O O Si O Si O O Si Si Si O O O O Si O O Si O O O Si O O O Si O Si O O O O O O O Si Si O O O O O O O Si Si Si O Si O O Si O O Hf Hf Hf Hf Hf O O O Hf Hf O Hf Hf O O O O O O Hf O O O O O O Hf Hf O Hf O O O O O O Hf O O O Hf O Hf O Hf Hf O O O O O Hf O Hf O O O O O Hf Hf O Hf Hf O O O O O O O O O O Ta O O Ta O O O O O Ta Zr Ta O O Zr O Ta O O O O Ta O O O", "tags": "111100101001000000000101111000010101001010100010101100110001111111110011222122222111221121121212111112121112121222121121221212121221122121112122111111111111111111111111111", "positions_angstrom": [[6.895, 4.732, 8.794], [5.77, 2.497, 11.369], [9.419, 0.414, 11.386], [0.01, 0.096, 12.753], [0.617, 8.298, 5.494], [5.634, 7.336, 8.174], [5.188, 6.379, 12.693], [6.863, 6.361, 8.624], [9.906, 7.365, 10.695], [8.092, 10.269, 7.57], [0.619, 5.64, 5.629], [4.712, 8.012, 9.368], [3.835, 1.949, 5.003], [0.667, 4.243, 6.459], [4.625, 6.351, 7.348], [8.202, 0.136, 5.975], [4.425, 3.103, 7.245], [7.179, 9.641, 5.163], [0.771, 4.534, 8.058], [8.822, 2.155, 8.204], [4.677, 1.736, 8.083], [5.463, 4.186, 9.339], [8.435, 2.931, 6.837], [2.488, 9.654, 9.519], [6.052, 6.002, 11.393], [2.655, 5.207, 11.635], [4.684, 3.219, 10.396], [1.352, 7.004, 6.089], [7.817, 1.752, 5.852], [5.42, 7.312, 5.002], [9.778, 3.491, 6.137], [10.433, 8.518, 9.694], [3.579, 0.453, 5.646], [6.609, 3.138, 14.402], [2.006, 3.444, 6.027], [3.962, 9.241, 10.158], [9.753, 10.49, 5.495], [1.272, 7.04, 7.723], [5.502, 7.899, 13.234], [5.799, 8.831, 5.568], [5.177, 10.302, 10.476], [2.869, 7.014, 5.541], [8.602, 1.553, 12.35], [7.788, 0.97, 8.618], [6.238, 1.427, 8.407], [0.658, 9.84, 5.991], [7.874, 4.539, 10.082], [2.009, 0.063, 5.436], [10.315, 6.052, 9.856], [0.725, 9.852, 7.6], [8.01, 0.676, 10.172], [8.384, 6.972, 11.064], [3.978, 0.544, 7.224], [3.627, 3.347, 5.849], [0.96, 4.498, 14.309], [0.093, 0.445, 10.168], [5.976, 8.555, 7.161], [4.214, 4.76, 5.25], [7.401, 4.099, 7.36], [1.556, 4.853, 12.783], [0.098, 7.681, 12.156], [3.954, 2.072, 9.496], [7.632, 5.572, 11.323], [1.102, 5.871, 8.917], [7.015, 4.644, 14.087], [3.588, 3.918, 11.338], [0.852, 9.783, 9.245], [7.937, 4.848, 12.744], [4.566, 9.791, 5.085], [4.319, 6.324, 5.745], [8.567, 9.508, 11.769], [2.241, 5.725, 10.111], [6.879, 4.375, 22.466], [9.467, 2.622, 23.565], [4.216, 9.624, 23.558], [3.086, 4.234, 17.26], [9.469, 9.622, 23.562], [8.32, 0.875, 23.99], [5.47, 6.123, 21.982], [2.748, 6.124, 22.177], [1.633, 4.375, 22.469], [5.328, 5.71, 19.659], [4.251, 3.973, 19.298], [0.674, 2.782, 19.85], [9.466, 6.121, 23.564], [5.51, 4.378, 23.941], [7.595, 8.082, 16.32], [1.449, 4.49, 20.46], [0.26, 7.877, 23.931], [0.929, 10.078, 18.12], [6.214, 0.368, 15.911], [1.633, 7.875, 22.461], [9.404, 7.733, 19.88], [8.318, 4.375, 23.993], [4.661, 3.486, 16.453], [0.259, 4.37, 23.939], [8.233, 7.684, 13.886], [1.451, 0.884, 20.318], [2.636, 0.676, 18.639], [6.879, 8.991, 14.743], [4.065, 0.681, 20.208], [6.882, 7.87, 22.463], [2.983, 0.217, 16.525], [2.746, 2.627, 22.181], [6.845, 1.171, 20.372], [1.429, 5.792, 18.301], [4.778, 8.858, 15.397], [0.221, 2.617, 21.983], [5.216, 2.279, 19.762], [8.0, 6.121, 22.171], [3.525, 9.28, 18.518], [5.467, 2.633, 21.982], [6.883, 0.875, 22.463], [2.746, 9.625, 22.17], [10.155, 9.805, 19.674], [5.509, 0.876, 23.93], [5.026, 9.183, 20.009], [1.296, 9.625, 16.029], [8.32, 7.868, 23.99], [9.59, 4.144, 19.537], [7.995, 2.626, 22.176], [3.069, 7.878, 23.988], [9.585, 1.428, 19.706], [4.216, 2.626, 23.567], [1.457, 7.724, 20.074], [1.63, 0.874, 22.463], [8.641, 9.734, 18.546], [3.069, 0.873, 23.989], [6.678, 8.024, 20.354], [0.218, 9.626, 21.977], [5.51, 7.875, 23.934], [7.798, 7.892, 18.498], [8.096, 2.751, 19.748], [3.069, 4.378, 23.998], [4.218, 6.125, 23.567], [0.059, 6.063, 19.768], [5.469, 9.62, 21.974], [2.078, 7.944, 16.848], [5.337, 0.042, 13.296], [6.685, 4.164, 20.405], [0.225, 6.12, 21.984], [8.444, 2.132, 15.77], [0.26, 0.87, 23.937], [7.992, 9.622, 22.181], [5.6, 5.434, 13.913], [2.007, 2.631, 18.27], [4.8, 10.051, 16.927], [3.942, 6.036, 17.881], [10.456, 5.706, 14.8], [9.722, 8.914, 13.329], [10.32, 8.397, 15.137], [7.811, 5.331, 15.345], [9.367, 6.664, 17.49], [0.231, 0.683, 15.386], [6.706, 6.171, 18.449], [4.004, 9.215, 13.453], [6.494, 0.753, 11.674], [9.087, 6.717, 15.648], [3.478, 8.896, 11.698], [4.726, 1.259, 17.939], [6.356, 2.396, 16.267], [0.044, 3.153, 14.093], [2.625, 7.308, 18.496], [6.885, 2.721, 18.22], [4.11, 7.398, 19.994], [5.97, 9.18, 18.178], [2.371, 9.439, 14.257], [9.472, 1.583, 14.376], [2.046, 4.348, 15.522], [3.613, 6.324, 12.35], [8.352, 10.25, 14.292]]}, "structure_after_r2SCAN": {"cell_angstrom": [10.5, 10.5, 29.0], "elements": "Si O Si O O Si Si O Si O O O O Si O Si O O O O Si O Si O O Si Si Si O O O O Si O O Si O O O Si O O O Si O Si O O O O O O O Si Si O O O O O O O Si Si Si O Si O O Si O O Hf Hf Hf Hf Hf O O O Hf Hf O Hf Hf O O O O O O Hf O O O O O O Hf Hf O Hf O O O O O O Hf O O O Hf O Hf O Hf Hf O O O O O Hf O Hf O O O O O Hf Hf O Hf Hf O O O O O O O O O O Ta O O Ta O O O O O Ta Zr Ta O O Zr O Ta O O O O Ta O O O", "tags": "111100101001000000000101111000010101001010100010101100110001111111110011222122222111221121121212111112121112121222121121221212121221122121112122111111111111111111111111111", "positions_angstrom": [[6.908, 4.738, 8.769], [5.829, 2.528, 11.311], [9.459, 0.271, 11.291], [0.101, 0.052, 12.636], [0.617, 8.298, 5.494], [5.634, 7.336, 8.174], [5.315, 6.29, 12.612], [6.863, 6.361, 8.624], [9.947, 7.36, 10.702], [8.092, 10.269, 7.57], [0.619, 5.64, 5.629], [4.744, 8.009, 9.363], [3.835, 1.949, 5.003], [0.667, 4.243, 6.459], [4.625, 6.351, 7.348], [8.202, 0.136, 5.975], [4.425, 3.103, 7.245], [7.179, 9.641, 5.163], [0.771, 4.534, 8.058], [8.822, 2.155, 8.204], [4.677, 1.736, 8.083], [5.477, 4.186, 9.288], [8.435, 2.931, 6.837], [2.539, 9.694, 9.465], [6.13, 5.834, 11.316], [2.728, 5.217, 11.579], [4.719, 3.229, 10.349], [1.352, 7.004, 6.089], [7.817, 1.752, 5.852], [5.42, 7.312, 5.002], [9.778, 3.491, 6.137], [10.56, 8.474, 9.696], [3.579, 0.453, 5.646], [6.656, 2.954, 14.186], [2.006, 3.444, 6.027], [3.997, 9.258, 10.103], [9.753, 10.49, 5.495], [1.272, 7.04, 7.723], [5.702, 7.838, 13.012], [5.799, 8.831, 5.568], [5.184, 10.338, 10.426], [2.869, 7.014, 5.541], [8.616, 1.375, 12.301], [7.788, 0.97, 8.618], [6.238, 1.427, 8.407], [0.658, 9.84, 5.991], [7.941, 4.472, 9.99], [2.009, 0.063, 5.436], [10.351, 6.038, 9.858], [0.725, 9.852, 7.6], [7.997, 0.558, 10.157], [8.439, 6.88, 11.056], [3.978, 0.544, 7.224], [3.627, 3.347, 5.849], [1.13, 4.29, 14.178], [0.104, 0.436, 10.078], [5.976, 8.555, 7.161], [4.214, 4.76, 5.25], [7.401, 4.099, 7.36], [1.632, 4.786, 12.685], [0.245, 7.561, 12.131], [3.957, 2.073, 9.494], [7.727, 5.46, 11.262], [1.124, 5.872, 8.909], [7.111, 4.471, 13.977], [3.655, 3.929, 11.302], [0.902, 9.77, 9.217], [8.041, 4.682, 12.644], [4.566, 9.791, 5.085], [4.319, 6.324, 5.745], [8.825, 9.276, 11.633], [2.302, 5.75, 10.075], [7.101, 4.114, 22.215], [9.688, 2.361, 23.314], [4.438, 9.363, 23.307], [3.271, 3.994, 17.073], [9.69, 9.36, 23.311], [8.541, 0.614, 23.739], [5.692, 5.862, 21.731], [2.97, 5.863, 21.926], [1.854, 4.114, 22.218], [5.544, 5.456, 19.425], [4.448, 3.721, 19.083], [0.867, 2.535, 19.611], [9.687, 5.86, 23.313], [5.732, 4.116, 23.69], [7.767, 7.808, 16.173], [1.649, 4.235, 20.202], [0.481, 7.616, 23.68], [1.131, 9.812, 17.939], [6.389, 0.089, 15.703], [1.854, 7.614, 22.21], [9.612, 7.498, 19.703], [8.54, 4.114, 23.742], [4.837, 3.252, 16.264], [0.481, 4.109, 23.688], [8.463, 7.474, 13.77], [1.652, 0.637, 20.087], [2.838, 0.439, 18.43], [7.056, 8.71, 14.596], [4.271, 0.44, 19.983], [7.103, 7.609, 22.212], [3.154, -0.033, 16.326], [2.967, 2.366, 21.93], [7.054, 0.912, 20.123], [1.665, 5.523, 18.047], [4.921, 8.591, 15.211], [0.443, 2.356, 21.732], [5.425, 2.033, 19.529], [8.222, 5.86, 21.92], [3.722, 9.035, 18.31], [5.688, 2.372, 21.73], [7.104, 0.614, 22.212], [2.967, 9.364, 21.918], [10.34, 9.564, 19.47], [5.73, 0.615, 23.679], [5.221, 8.938, 19.781], [1.457, 9.36, 15.915], [8.541, 7.606, 23.739], [9.794, 3.885, 19.276], [8.216, 2.365, 21.925], [3.291, 7.617, 23.737], [9.786, 1.168, 19.472], [4.438, 2.365, 23.316], [1.674, 7.438, 19.824], [1.852, 0.613, 22.212], [8.858, 9.481, 18.3], [3.291, 0.612, 23.738], [6.881, 7.774, 20.124], [0.44, 9.365, 21.726], [5.732, 7.614, 23.683], [8.002, 7.648, 18.328], [8.298, 2.492, 19.482], [3.29, 4.117, 23.747], [4.439, 5.864, 23.316], [0.255, 5.813, 19.492], [5.69, 9.359, 21.723], [2.314, 7.686, 16.622], [5.236, 0.02, 13.192], [6.893, 3.9, 20.151], [0.446, 5.859, 21.733], [8.562, 1.957, 15.54], [0.481, 0.609, 23.686], [8.214, 9.361, 21.93], [5.757, 5.388, 13.861], [2.206, 2.374, 18.04], [4.972, 9.791, 16.728], [4.182, 5.785, 17.65], [10.606, 5.435, 14.731], [9.946, 8.821, 13.316], [10.471, 8.122, 15.087], [7.953, 5.077, 15.239], [9.572, 6.379, 17.375], [0.307, 0.349, 15.205], [6.912, 5.925, 18.222], [4.087, 9.054, 13.345], [6.466, 0.782, 11.672], [9.248, 6.462, 15.527], [3.522, 8.806, 11.596], [4.917, 1.01, 17.704], [6.491, 2.134, 16.053], [0.256, 2.921, 13.936], [2.859, 7.042, 18.268], [7.061, 2.46, 17.98], [4.323, 7.143, 19.764], [6.166, 8.94, 17.969], [2.409, 9.195, 14.081], [9.642, 1.393, 14.187], [2.25, 4.102, 15.333], [3.718, 6.291, 12.349], [8.479, 10.018, 14.142]]}, "run_times": ["melt and quench of 2 cells with the learned potential PET-MAD, 64 runs (171 atoms): 2,105 to 7,622 s each on 4 vCPUs (AMD EPYC, Intel Xeon).", "r²SCAN relaxation, 127 runs (171 atoms): 131 to 678 s each on 16 vCPUs (AMD EPYC, Intel Xeon).", "HSE06 single point, 4 runs (171 atoms): 549 to 724 s each on 16 vCPUs (AMD EPYC)."]}